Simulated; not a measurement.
{"formula": "Cu2MgSiSe2S2", "space_group": "Fmm2", "property": "refractive index and optical absorption", "method": {"name": "r²SCAN by independent particles, moved to HSE06's gap, without excitons, local fields, phonons or spin–orbit coupling", "program": "dft", "known_error": "In our tests on 54 crystals with direct gaps over 1.2 eV, it missed the refractive index measured below the gap by 3% on average, while Abbe numbers were about a quarter too high, and absorption near the edge was often only half the measured."}, "notes": ["The onsets share the error of HSE06's gap. In our tests on 80 compounds of Cu or Ag, HSE06 missed the measured gap by 0.35 eV on average, and was usually too narrow.", "The remaining notes are on the crystal's structure and ground state.", "r²SCAN puts Cu's and Ag's filled d levels too high, so such a compound's gap is typically 0.6 to 1.1 eV too narrow, and can close."], "structure": {"cell": {"a": 7.812, "b": 7.831, "c": 10.549}, "sites": [["Cu", "8b", 0.25, 0.25, 0], ["Mg", "4a", 0, 0, 0.2232], ["Si", "4a", 0, 0, 0.7327], ["Se", "8c", 0, 0.2318, 0.8638], ["S", "8d", 0.2214, 0, 0.61]], "relaxed_in": "r²SCAN", "starting_structure": "a calculated one from the Open Quantum Materials Database"}, "values": {"refractive_index_at_long_wavelengths": 2.49, "electronic_permittivity": 6.2, "refractive_index_at_589_nm": 2.66, "refractive_index_at_589_nm_by_polarisation": {"along a": 2.59, "along b": 2.67, "along c": 2.73}, "birefringence_at_long_wavelengths": 0.107, "birefringence_at_589_nm": 0.136, "abbe_number": null, "onset_of_direct_absorption_at_1_per_μm_eV": 2.51, "onset_above_band_gap_eV": 0.1, "onset_of_direct_absorption_at_10_per_μm_eV": 3.42, "direct_absorption_at_589_nm_per_μm": 0, "efficiency_of_an_ideal_solar_cell_0.5_μm_thick_by_direct_absorption_percent": 11.4}, "ground_state": {"method": "r²SCAN", "program": "dft", "energy_above_hull_meV_per_atom": 25, "magnetic_order": "none"}, "notes_on_the_results": {"notes": ["Every transition is moved up by 0.74 eV, which makes the least direct gap 2.42 eV, as in HSE06. That is also its band gap.", "The transition across r²SCAN's least direct gap, at Γ, is allowed: its Kane energy 2|p|²/m is 2.3 eV, as a mean over polarisations (2.9 along a, 3.9 along b and 0.00 along c). That is summed over the 2 transitions within about 0.03 eV of the lowest.", "Some polarisation reaches 1 per μm at 2.46 eV, and at 2.74 eV all of them do, a spread of 0.29 eV. By axis, it is first reached at 2.47 eV along a, 2.46 eV along b and 2.74 eV along c.", "Up to 9 eV, the mean ε₂, smoothed, has peaks of 8.8 at 4.8 eV and 8.7 at 7.4 eV.", "The mean index rises by 0.1776 from 656 to 486 nm, for an Abbe number of 9.4, which doesn't count, since the crystal absorbs at or near those wavelengths.", "Sunlight (AM1.5G) offers 7.3 mA/cm² above the band gap of 2.42 eV, of which a film 500 nm thick on a mirror, with no reflection at its front, absorbs 5.9. With only the radiative loss of a perfect absorber with that gap, a film's efficiency would be 11.4%."]}, "run_times": {"this_property": ["HSE06 single point with band energies (8 atoms, 4×4×4 k-mesh, bands at 3 k-points): 39 s on 16 vCPUs (AMD EPYC).", "r²SCAN single point with independent-particle optics, 2 runs (8 atoms, 5×5×5 k-mesh): 10 s (1 k-point for the optics, 14 empty bands) and 73 s (32 empty bands) on 4 vCPUs (AMD EPYC).", "Together these used 16 vCPU-minutes."]}}